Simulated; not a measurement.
{"formula": "Na5CoO2Te", "space_group": "P4/mmm", "property": "refractive index and optical absorption", "method": {"name": "r²SCAN by independent particles, moved to HSE06's gap, without excitons, local fields, phonons or spin–orbit coupling", "program": "dft", "known_error": "We have no test on magnets, and in our tests on 54 other crystals with direct gaps over 1.2 eV, it missed the refractive index measured below the gap by 3% on average."}, "notes": ["The onsets share the error of HSE06's gap. In our tests on 44 magnetic insulators of 3d metals, HSE06 missed the measured gap, mostly an edge of absorption, by 0.7 eV on average, and was usually too wide.", "The remaining notes are on the crystal's structure and ground state.", "r²SCAN can choose the wrong magnetic order, or give one to a crystal that really has none."], "caution": "Some of these results are doubtful; see the notes after them.", "values": {"refractive_index_at_long_wavelengths": 1.9, "electronic_permittivity": 3.63, "refractive_index_at_589_nm": 2.02, "refractive_index_at_589_nm_by_polarisation": {"across c": 2.06, "along c": 1.92}, "birefringence_at_long_wavelengths": 0.065, "birefringence_at_589_nm": 0.137, "abbe_number": null, "onset_of_direct_absorption_at_1_per_μm_eV": 2.59, "onset_above_band_gap_eV": 0.02, "onset_of_direct_absorption_at_10_per_μm_eV": 4.12, "direct_absorption_at_589_nm_per_μm": 0, "efficiency_of_an_ideal_solar_cell_0.5_μm_thick_by_direct_absorption_percent": 10.5}, "structure": {"cell": {"a": 4.746, "c": 8.155}, "sites": [["Na", "1a", 0, 0, 0], ["Na", "4i", 0, 0.5, 0.2663], ["Co", "1b", 0, 0, 0.5], ["O", "2g", 0, 0, 0.2871], ["Te", "1c", 0.5, 0.5, 0]], "relaxed_in": "r²SCAN", "starting_structure": "a calculated one from the Alexandria database"}, "ground_state": {"method": "r²SCAN", "program": "dft", "energy_above_hull_meV_per_atom": 0, "magnetic_order": "antiferromagnetic"}, "notes_on_the_results": {"notes": ["Every transition is moved up by 1.49 eV, which makes the least direct gap 2.57 eV, as in HSE06. That is also its band gap.", "The transition across r²SCAN's least direct gap is weak: its Kane energy 2|p|²/m is 0.10 eV, as a mean over polarisations (0.15 across c and 0.00 along c). The first transition at that point whose mean Kane energy is 1 eV or more lies 2.21 eV higher.", "Some polarisation reaches 1 per μm at 2.58 eV, and at 3.12 eV all of them do, a spread of 0.55 eV. By axis, it is first reached at 2.58 eV across c and 3.12 eV along c.", "Up to 10 eV, the mean ε₂, smoothed by 0.1 eV, has peaks of 1.0 at 3.0 eV, 4.0 at 4.6 eV, 3.3 at 5.5 eV and 7.2 at 6.9 eV.", "The mean index rises by 0.1805 from 656 to 486 nm, for an Abbe number of 5.6, which doesn't count, since the crystal absorbs at or near those wavelengths.", "Sunlight (AM1.5G) offers 5.4 mA/cm² above the band gap of 2.57 eV, of which a film 500 nm thick on a mirror, with no reflection at its front, absorbs 5.0. With only the radiative loss of a perfect absorber with that gap, a film's efficiency would be 10.5%. That is as uncertain as the absorption near the edge.", "The shift exceeds the gap that it corrects, so the strength of the absorption near the edge is uncertain. Where that absorption is strong, the index is uncertain too, even at long wavelengths. In a magnet one shift for all transitions is crude, and those within an ion's own shell, which colour many such crystals, are missing. If p, d or f levels of Te form a band edge, spin–orbit coupling mixes them, which can brighten a weak or forbidden transition, though not one that parity forbids, and can shrink the spread between polarisations.", "The remaining notes are on the crystal's structure and ground state.", "Without a U, the gap in r²SCAN of a compound with moments on an open d shell can be several times too narrow."]}, "run_times": {"this_property": ["HSE06 single point with band energies (18 atoms, 3×3×3 k-mesh, bands at 4 k-points, spin-polarised): 79 s on 16 vCPUs (Intel Xeon).", "r²SCAN single point with independent-particle optics (18 atoms, 128 k-points, 171 bands, k·p interpolation between the k-points, spin-polarised): 76 s on 16 vCPUs (Intel Xeon).", "r²SCAN single point with independent-particle optics (18 atoms, 128 k-points, 1 k-point for the optics, 36 empty bands, spin-polarised): 21 s on 16 vCPUs (Intel Xeon).", "Together these used 47 vCPU-minutes."]}}